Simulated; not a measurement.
{"molecule": "CrO2Br2", "what": "How dibromodioxochromium ionises, takes up an electron and breaks into ions, in the gas", "formula": "Br2CrO2", "about": "Each species is calculated as one molecule in vacuum, in its lowest form found. Molecules are chosen to fill series, and some have never been made.", "series": ["The ions of MO2Br2, in the gas", "The ions of CrO2X2, in the gas", "The ions of CrOₙBr2, in the gas", "The ions of CrO2Brₙ, in the gas", "Ions by the loss of O from MO2Br2, in the gas", "Ions by the loss of O from CrO2X2, in the gas", "Ions by the loss of O from CrO2Brₙ, in the gas", "Ions by the loss of Br from MO2Br2, in the gas", "Ions by the loss of X from CrO2X2, in the gas", "Ions by the loss of Br from CrOₙBr2, in the gas"], "method": {"program": "PySCF 2.15.1, with density fitting. Our own code converges most of its orbitals, by direct minimisation, moves the atoms, and does some of its sums in a faster order.", "structures": "Relaxed in ωB97X-D3(BJ) and def2-TZVP (def2-SVP on C and H past 12 atoms), with core potentials beyond Kr, and with diffuse s and p functions for an anion. Differences of its forces gave the harmonic vibrations. Hirshfeld's charges and spins rest on spherical, spin-restricted Hartree–Fock atoms in their ground configurations, with fractional fillings.", "search": "A neutral's shapes, conformers and spins were searched with the learned potential OrbMol-v2, and then with DFT. Each ion was relaxed in its likely spins, first in def2-SVP, from the neutral's structure, from forms that the potential proposed and, with up to 8 atoms, from stretched and bent ones. It's the lowest form that any start reached, even if its bonds changed. Other isomers weren't searched for, and may lie lower. For CrO2Br2⁺, a low form with other bonds that the search had passed over was then tried in ωB97M-V. Whatever its spin, such a further form is given only if, with the shared terms, it's over 0.05 eV below the first in ωB97M-V, and below it in another functional too.", "energies": "Differences of single points on those structures, with all electrons and scalar relativity (X2C), in x2c-TZVPPall with diffuse s, p and d functions (on H, x2c-TZVPall with a diffuse s). Each electronic state is the lowest found in ωB97X-D3(BJ), and the other methods start from it. Open shells are unrestricted, and so is a singlet where that was found to lower it. The main method is ωB97M-V, whose VV10 term is added after convergence, and B2GP-PLYP is a double hybrid. Each species has the spin that is lowest in ωB97M-V, unless all three other functionals put another lower. PBE0, and r²SCAN more so, tend to spread a hole or an extra electron too widely, which makes such ions too stable. An anion counts only if it holds its electron, in ωB97M-V and at its own structure, since the energy of one that doesn't depends on the basis.", "CCSD(T)": "On BHandHLYP's determinant of the same state, in x2c-QZVPPall with diffuse s to f functions (on H, x2c-TZVPPall with diffuse s and p). The empty orbitals are cut to the natural ones with fillings over about 10⁻⁴, and MP2 adds the rest. The valence is correlated, with the outer core of groups 1 to 12 and the filled d shell of groups 13 and 14. It isn't extrapolated to a complete basis.", "shared_terms": "Every method's value includes the same spin–orbit shift, from two-component X2C with Boettger's screening, in a split-valence basis, with 30% exact and 70% non-collinear Slater exchange, whose spin part is scaled where a transition metal's spin would otherwise change. In tests that scaling itself lowered a state by up to 0.14 eV (2% of an ionisation energy), and which states had it isn't recorded. The shift can also miss much of a degenerate level's lowering, which matters most in small radicals of heavy metals. Adiabatic values and thresholds are for 0 K, with the same unscaled zero-point energies. Vertical ones have none. An affinity is positive where the anion lies below the neutral.", "neutrals_whose_search_was_refined_in_PBE0-D3(BJ)_in_dft": ["CrO2Br2", "CrO2Br"]}, "checks_against_measurements": ["On 24 measured vertical ionisation energies of transition metals' compounds (d⁰ and d¹⁰ halides and oxides, metallocenes and two carbonyls), ωB97M-V is off by a mean of 0.22 eV (2.3%), which passes the limit of 5% that was set beforehand, as do its trends. It had no case like this one, so this counts as unchecked.", "On 23 measured adiabatic ionisation energies of transition metals' compounds (small oxides, carbonyls, Cp compounds and three monofluorides), ωB97M-V is off by a mean of 0.22 eV (2.9%), which passes the limit of 5% that was set beforehand, as do its trends. It had no case like this one, so this counts as unchecked.", "On 36 measured adiabatic electron affinities of transition metals' compounds (mostly oxides and carbonyls, with only two halides), ωB97M-V is off by a mean of 0.20 eV (9.8%), which passes the limit of 12% that was set beforehand, as do its trends. It had no case like this one, so this counts as unchecked.", "On 14 measured vertical detachment energies (two thirds of them of metal halides' closed-shell anions), ωB97M-V is off by a mean of 0.13 eV (2.7%), but that is too few to judge. It gave no value for 1 more. Its mean signed error is -2.0%, and its largest is 0.22 eV. Its differences between related molecules are 17% off, and 5 of the 5 that are clearly not zero have the right sign. The other methods' mean errors are PBE0-D3(BJ) 11.1% on 14, r²SCAN-D4 15.0% on 14, B2GP-PLYP-D3(BJ) 5.4% on 14, CCSD(T) 1.2% on 14.", "On 16 measured thresholds of dissociative ionisation (of halomethanes, three hydrides and three carbonyls), ωB97M-V is off by a mean of 0.25 eV (2.1%), which passes the limit of 3% that was set beforehand, as do its trends. It had no case like this one, so this counts as unchecked.", "Vertical affinities and the other thresholds have no check of their own."], "check_of_the_search": "120 of these molecules, of up to 25 atoms, were drawn at random and calculated again from other starts, with twice the search. Of 63 main-group ones, 59 kept their ionisation energies and adiabatic affinity within 0.05 eV (about 0.5% of an ionisation energy), and in 1 a value changed by over 0.2 eV or only one search found the ion. Of 57 with a transition metal, 54 kept their ionisation energies and adiabatic affinity within 0.05 eV (about 0.5% of an ionisation energy), and in none a value changed by over 0.2 eV or only one search found the ion.", "check_in_a_second_code": "Psi4 1.11 repeated ωB97M-V's single points for 56 small molecules drawn at random, from its own first guess and with no search for the electronic state. Of 99 adiabatic ionisation energies and affinities, 88 agree within 0.02 eV (about 0.2% of an ionisation energy, or 1% of an affinity), and 9 differ by over 0.1 eV. In 8 of those Psi4's total energies are the higher, as they would be if it stopped in a higher state. The median difference is 0.3 meV. ", "doubts": ["Some of these results are doubtful; see the notes after them."], "ionisation": {"vertical_ionisation_energy": {"eV": {"ωB97M-V": 10.93, "PBE0-D3(BJ)": 10.82, "r²SCAN-D4": 10.79, "B2GP-PLYP-D3(BJ)": 11.65, "CCSD(T)": 11.27}, "agreement": "They agree on its sign, and span 0.86 eV (8% of ωB97M-V's).", "of_which_eV": {"spin–orbit": -0.11}}, "adiabatic_ionisation_energy": {"the_ion_is": "rearranged", "eV": {"ωB97M-V": 10.64, "PBE0-D3(BJ)": 10.67, "r²SCAN-D4": 11.11, "B2GP-PLYP-D3(BJ)": 13.35, "CCSD(T)": 11.32}, "agreement": "They agree on its sign, and span 2.71 eV (25% of ωB97M-V's).", "of_which_eV": {"zero-point": -0.02, "spin–orbit": -0.01}}, "the_ion's_relaxation_from_the_neutral's_structure_in_ωB97M-V_eV": -0.36, "the_orbital_that_is_emptied_in_ωB97M-V": {"percent_on": {"Br 4p": 95, "O 2p": 4}, "rms_radius_Å": 2.2, "without_that_electron_it_is_a": "doublet"}, "notes": ["CrO2Br2⁺ has 1 new O–Br contact at a bonding distance (1.80 Å).", "A spectrum is unlikely to show the adiabatic value, since that form is so unlike the neutral, and a barrier may lie between them."]}, "attachment": {"vertical_electron_affinity": {"eV": {"ωB97M-V": 3.79, "PBE0-D3(BJ)": 3.53, "r²SCAN-D4": 3.02, "B2GP-PLYP-D3(BJ)": 1.54, "CCSD(T)": 3.15}, "agreement": "They agree on its sign, and span 2.25 eV (59% of ωB97M-V's).", "of_which_eV": {"spin–orbit": -0.01}}, "adiabatic_electron_affinity": {"eV": {"ωB97M-V": 4.25, "PBE0-D3(BJ)": 3.99, "r²SCAN-D4": 3.54, "B2GP-PLYP-D3(BJ)": 1.23, "CCSD(T)": 3.66}, "agreement": "They agree on its sign, and span 3.02 eV (71% of ωB97M-V's).", "of_which_eV": {"zero-point": 0.03, "spin–orbit": -0.01}}, "anion's_vertical_detachment_energy": {"eV": {"ωB97M-V": 4.63, "PBE0-D3(BJ)": 4.33, "r²SCAN-D4": 3.76, "B2GP-PLYP-D3(BJ)": 1.25, "CCSD(T)": 3.81}, "agreement": "They agree on its sign, and span 3.38 eV (73% of ωB97M-V's).", "of_which_eV": {"spin–orbit": -0.02}}, "the_ion's_relaxation_from_the_neutral's_structure_in_ωB97M-V_eV": -0.42, "the_extra_electron's_orbital_in_the_relaxed_anion_in_ωB97M-V": {"percent_on": {"Cr 3d": 60, "Br 4p": 19, "O 2p": 17, "beyond the free atoms' filled and partly filled shells": 5}, "rms_radius_Å": 1.5, "without_that_electron_it_is_a": "singlet"}}, "breaking": {"a_threshold_is": "The least energy that an electron has to bring, for two parts at rest in their lowest forms. An ion can appear later than that, since no barrier or rate of breaking is calculated, and attachment happens only at the molecule's resonances, which aren't calculated either. A negative threshold means that the step gives out energy. To break a bond into neutrals or an ion pair, an electron usually has to excite the molecule first, which can take several eV more than the energy given. Only the breaks that are listed were calculated, and another, such as one within a ligand or the loss of H2 or HX, may need less.", "breaks": [{"parts": [{"species": "CrOBr2", "name": "dibromooxochromium", "spins": {"CrOBr2": "triplet", "CrOBr2⁺": "doublet", "CrOBr2⁻": "quartet"}, "in_ωB97M-V_eV": {"adiabatic ionisation energy": 10.35, "adiabatic electron affinity": 3.19}}, {"species": "O", "name": "oxygen atom", "spins": {"O": "triplet", "O⁺": "quartet", "O⁻": "doublet"}, "in_ωB97M-V_eV": {"adiabatic ionisation energy": 13.79, "adiabatic electron affinity": 1.47}}], "thresholds": [{"bond dissociation energy at 0 K": "CrO2Br2 → CrOBr2 + O", "eV": {"ωB97M-V": 3.42, "PBE0-D3(BJ)": 3.6, "r²SCAN-D4": 4.73, "B2GP-PLYP-D3(BJ)": 6.06, "CCSD(T)": 4.54}, "agreement": "They agree on its sign, and span 2.64 eV (77% of ωB97M-V's).", "of_which_eV": {"zero-point": -0.12, "spin–orbit": 0.01}}, {"dissociative ionisation": "e⁻ + CrO2Br2 → CrOBr2⁺ + O + 2 e⁻", "eV": {"ωB97M-V": 13.77, "PBE0-D3(BJ)": 13.73, "r²SCAN-D4": 14.36, "B2GP-PLYP-D3(BJ)": 16.64, "CCSD(T)": 14.65}, "agreement": "They agree on its sign, and span 2.91 eV (21% of ωB97M-V's).", "of_which_eV": {"zero-point": -0.12, "spin–orbit": -0.02}, "dissociation_energy_of_CrO2Br2⁺_into_these_in_ωB97M-V_eV": 3.13}, {"dissociative ionisation": "e⁻ + CrO2Br2 → CrOBr2 + O⁺ + 2 e⁻", "eV": {"ωB97M-V": 17.2, "PBE0-D3(BJ)": 17.43, "r²SCAN-D4": 18.42, "B2GP-PLYP-D3(BJ)": 19.71, "CCSD(T)": 18.04}, "agreement": "They agree on its sign, and span 2.51 eV (15% of ωB97M-V's).", "of_which_eV": {"zero-point": -0.12, "spin–orbit": 0.01}, "dissociation_energy_of_CrO2Br2⁺_into_these_in_ωB97M-V_eV": 6.56}, {"dissociative attachment": "e⁻ + CrO2Br2 → CrOBr2⁻ + O", "eV": {"ωB97M-V": 0.23, "PBE0-D3(BJ)": 0.59, "r²SCAN-D4": 2.04, "B2GP-PLYP-D3(BJ)": 3.18, "CCSD(T)": 1.65}, "agreement": "They agree on its sign, and span 2.95 eV (1283% of ωB97M-V's).", "of_which_eV": {"zero-point": -0.15, "spin–orbit": 0.01}, "dissociation_energy_of_CrO2Br2⁻_into_these_in_ωB97M-V_eV": 4.48}, {"dissociative attachment": "e⁻ + CrO2Br2 → CrOBr2 + O⁻", "eV": {"ωB97M-V": 1.95, "PBE0-D3(BJ)": 2.23, "r²SCAN-D4": 3.24, "B2GP-PLYP-D3(BJ)": 4.68, "CCSD(T)": 3.14}, "agreement": "They agree on its sign, and span 2.73 eV (140% of ωB97M-V's).", "of_which_eV": {"zero-point": -0.12, "spin–orbit": 0.01}, "dissociation_energy_of_CrO2Br2⁻_into_these_in_ωB97M-V_eV": 6.2}, {"ion pair": "e⁻ + CrO2Br2 → CrOBr2⁺ + O⁻ + e⁻", "eV": {"ωB97M-V": 12.3, "PBE0-D3(BJ)": 12.36, "r²SCAN-D4": 12.87, "B2GP-PLYP-D3(BJ)": 15.26, "CCSD(T)": 13.26}, "agreement": "They agree on its sign, and span 2.96 eV (24% of ωB97M-V's).", "of_which_eV": {"zero-point": -0.12, "spin–orbit": -0.02}}]}, {"parts": [{"species": "CrO2Br", "name": "bromodioxochromium", "spins": {"CrO2Br": "doublet", "CrO2Br⁺": "singlet", "CrO2Br⁻": "triplet"}, "in_ωB97M-V_eV": {"adiabatic ionisation energy": 10.61, "adiabatic electron affinity": 3.69}}, {"species": "Br", "name": "bromine atom", "spins": {"Br": "doublet", "Br⁺": "triplet", "Br⁻": "singlet"}, "in_ωB97M-V_eV": {"adiabatic ionisation energy": 11.71, "adiabatic electron affinity": 3.23}}], "thresholds": [{"bond dissociation energy at 0 K": "CrO2Br2 → CrO2Br + Br", "eV": {"ωB97M-V": 2.09, "PBE0-D3(BJ)": 2.37, "r²SCAN-D4": 2.86, "B2GP-PLYP-D3(BJ)": 3.84, "CCSD(T)": 2.88}, "agreement": "They agree on its sign, and span 1.75 eV (84% of ωB97M-V's).", "of_which_eV": {"zero-point": -0.07, "spin–orbit": -0.14}}, {"dissociative ionisation": "e⁻ + CrO2Br2 → CrO2Br⁺ + Br + 2 e⁻", "eV": {"ωB97M-V": 12.7, "PBE0-D3(BJ)": 12.86, "r²SCAN-D4": 12.98, "B2GP-PLYP-D3(BJ)": 12.71, "CCSD(T)": 12.73}, "agreement": "They agree on its sign, and span 0.28 eV (2% of ωB97M-V's).", "of_which_eV": {"zero-point": -0.04, "spin–orbit": -0.15}, "dissociation_energy_of_CrO2Br2⁺_into_these_in_ωB97M-V_eV": 2.06}, {"dissociative ionisation": "e⁻ + CrO2Br2 → CrO2Br + Br⁺ + 2 e⁻", "eV": {"ωB97M-V": 13.8, "PBE0-D3(BJ)": 14.12, "r²SCAN-D4": 14.68, "B2GP-PLYP-D3(BJ)": 15.52, "CCSD(T)": 14.55}, "agreement": "They agree on its sign, and span 1.72 eV (12% of ωB97M-V's).", "of_which_eV": {"zero-point": -0.07, "spin–orbit": -0.2}, "dissociation_energy_of_CrO2Br2⁺_into_these_in_ωB97M-V_eV": 3.16}, {"dissociative attachment": "e⁻ + CrO2Br2 → CrO2Br⁻ + Br", "eV": {"ωB97M-V": -1.61, "PBE0-D3(BJ)": -1.2, "r²SCAN-D4": -0.31, "B2GP-PLYP-D3(BJ)": 0.82, "CCSD(T)": -0.65}, "agreement": "They disagree on its sign, and span 2.43 eV (151% of ωB97M-V's).", "of_which_eV": {"zero-point": -0.08, "spin–orbit": -0.14}, "dissociation_energy_of_CrO2Br2⁻_into_these_in_ωB97M-V_eV": 2.64}, {"dissociative attachment": "e⁻ + CrO2Br2 → CrO2Br + Br⁻", "eV": {"ωB97M-V": -1.14, "PBE0-D3(BJ)": -0.89, "r²SCAN-D4": -0.46, "B2GP-PLYP-D3(BJ)": 0.61, "CCSD(T)": -0.38}, "agreement": "They disagree on its sign, and span 1.75 eV (154% of ωB97M-V's).", "of_which_eV": {"zero-point": -0.07, "spin–orbit": 0.01}, "dissociation_energy_of_CrO2Br2⁻_into_these_in_ωB97M-V_eV": 3.1}, {"ion pair": "e⁻ + CrO2Br2 → CrO2Br⁺ + Br⁻ + e⁻", "eV": {"ωB97M-V": 9.47, "PBE0-D3(BJ)": 9.6, "r²SCAN-D4": 9.65, "B2GP-PLYP-D3(BJ)": 9.47, "CCSD(T)": 9.47}, "agreement": "They agree on its sign, and span 0.18 eV (2% of ωB97M-V's).", "of_which_eV": {"zero-point": -0.04, "spin–orbit": 0.0}}]}], "notes": ["In ωB97M-V the lowest dissociative ionisation here is e⁻ + CrO2Br2 → CrO2Br⁺ + Br + 2 e⁻, at 12.70 eV. It's the lowest in the other methods too.", "In ωB97M-V the lowest dissociative attachment here is e⁻ + CrO2Br2 → CrO2Br⁻ + Br, at -1.61 eV. Another is lower in r²SCAN-D4 and B2GP-PLYP-D3(BJ)."]}, "structures": [{"species": "CrO2Br2", "spin": "singlet", "in_ωB97X-D3(BJ)": {"parts": [{"part": "Cr", "count": 1, "Hirshfeld_charge_e": 0.64}, {"part": "O", "count": 2, "distances_Å": {"Cr–O": 1.53}, "Hirshfeld_charge_e": -0.23}, {"part": "Br", "count": 2, "distances_Å": {"Cr–Br": 2.25}, "Hirshfeld_charge_e": -0.09}], "angles_degrees": {"Br–Cr–Br": [111], "Br–Cr–O": [109], "O–Cr–O": [109]}, "zero_point_energy_eV": 0.264, "harmonic_wavenumbers_cm⁻¹": "96 201 220 237 293 428 467 1151 1165", "atoms_Å": "Cr 0.000 0.000 0.000; O 1.117 -0.831 -0.635; O 0.459 1.454 0.128; Br -0.444 -0.812 2.051; Br -1.819 -0.081 -1.322"}}, {"species": "CrO2Br2⁺", "spin": "doublet", "⟨S²⟩_in_ωB97M-V": 0.81, "starts_relaxed": {"by the learned potential": 22, "by DFT": 10}, "in_ωB97X-D3(BJ)": {"parts": [{"part": "Cr", "count": 1, "Hirshfeld_charge_e": 0.76, "Hirshfeld_spin": 1.23}, {"part": "O", "count": 1, "distances_Å": {"Cr–O": 1.501}, "Hirshfeld_charge_e": -0.13, "Hirshfeld_spin": -0.17}, {"part": "O", "count": 1, "distances_Å": {"Cr–O": 1.771}, "Hirshfeld_charge_e": -0.18, "Hirshfeld_spin": -0.01}, {"part": "Br", "count": 1, "distances_Å": {"Cr–Br": 2.188}, "Hirshfeld_charge_e": 0.11, "Hirshfeld_spin": -0.06}, {"part": "Br", "count": 1, "distances_Å": {"Cr–Br": 2.389}, "Hirshfeld_charge_e": 0.44, "Hirshfeld_spin": 0.01}], "angles_degrees": {"Br–Cr–Br": [126], "Br–Cr–O": [49, 115, 117], "O–Cr–O": [113]}, "zero_point_energy_eV": 0.242, "harmonic_wavenumbers_cm⁻¹": "58 112 175 259 278 445 626 749 1204", "atoms_Å": "Cr 0.000 0.000 0.000; O 1.303 -0.424 -0.613; O -0.477 1.648 -0.437; Br -0.365 -0.609 2.070; Br -1.631 0.818 -1.542"}}, {"species": "CrO2Br2⁻", "spin": "doublet", "⟨S²⟩_in_ωB97M-V": 0.78, "starts_relaxed": {"by the learned potential": 22, "by DFT": 9}, "in_ωB97X-D3(BJ)": {"parts": [{"part": "Cr", "count": 1, "Hirshfeld_charge_e": 0.5, "Hirshfeld_spin": 1.02}, {"part": "O", "count": 2, "distances_Å": {"Cr–O": 1.566}, "Hirshfeld_charge_e": -0.4, "Hirshfeld_spin": -0.05}, {"part": "Br", "count": 2, "distances_Å": {"Cr–Br": 2.372}, "Hirshfeld_charge_e": -0.35, "Hirshfeld_spin": 0.04}], "angles_degrees": {"Br–Cr–Br": [102], "Br–Cr–O": [109], "O–Cr–O": [117]}, "zero_point_energy_eV": 0.234, "harmonic_wavenumbers_cm⁻¹": "82 168 180 184 243 352 417 1064 1077", "atoms_Å": "Cr 0.000 0.000 0.000; O 0.902 -1.127 -0.607; O 0.578 1.455 0.021; Br -0.619 -0.612 2.206; Br -2.084 0.010 -1.132"}}], "notes_on_the_results": {"doubts": ["ωB97M-V is 1.42 eV from CCSD(T) for e⁻ + CrO2Br2 → CrOBr2⁻ + O (and over 0.35 eV for the adiabatic electron affinity, the vertical electron affinity, the adiabatic ionisation energy, the anion's vertical detachment energy and 9 more thresholds), so the main value is unsure.", "CCSD(T) is unsure, since its triples move it by 2.37 eV for e⁻ + CrO2Br2 → CrOBr2⁻ + O (and over 0.6 eV for the adiabatic electron affinity, the vertical electron affinity, the adiabatic ionisation energy, the anion's vertical detachment energy and 9 more thresholds).", "The double hybrid lies 2.52 eV outside the other functionals' range for the anion's vertical detachment energy (and over 0.6 eV for the vertical ionisation energy, the vertical electron affinity, the adiabatic ionisation energy, the adiabatic electron affinity and 10 thresholds). Either side may be wrong, as where one determinant describes a species badly.", "In the reference determinant of CCSD(T), CrO2Br2⁺ is a mixture of spins (⟨S²⟩ is 1.04, against 0.75 for a pure doublet), which makes CCSD(T) and B2GP-PLYP-D3(BJ) less sure.", "In the reference determinant of CCSD(T), CrO2Br2⁻ is a mixture of spins (⟨S²⟩ is 0.91, against 0.75 for a pure doublet), which makes CCSD(T) and B2GP-PLYP-D3(BJ) less sure.", "In the reference determinant of CCSD(T), CrOBr2 is a mixture of spins (⟨S²⟩ is 2.16, against 2.00 for a pure triplet), which makes CCSD(T) and B2GP-PLYP-D3(BJ) less sure.", "In ωB97M-V, CrOBr2⁺ is a mixture of spins (⟨S²⟩ is 0.98, against 0.75 for a pure doublet), and no energy is corrected for that.", "In the reference determinant of CCSD(T), CrO2Br is a mixture of spins (⟨S²⟩ is 1.23, against 0.75 for a pure doublet), which makes CCSD(T) and B2GP-PLYP-D3(BJ) less sure.", "The methods disagree on the spin of CrO2Br⁺: the triplet is lower in ωB97M-V, by up to 0.12 eV. The relaxed CrO2Br⁺ is taken as the singlet in every method.", "In the reference determinant of CCSD(T), CrO2Br2⁺ at the neutral's structure is a mixture of spins (⟨S²⟩ is 1.45, against 0.75 for a pure doublet), which makes CCSD(T) and B2GP-PLYP-D3(BJ) less sure.", "In the reference determinant of B2GP-PLYP-D3(BJ), CrO2Br2⁻ at the neutral's structure is a mixture of spins (⟨S²⟩ is 1.11, against 0.75 for a pure doublet), which makes B2GP-PLYP-D3(BJ) less sure.", "In r²SCAN-D4 and B2GP-PLYP-D3(BJ) the adiabatic ionisation energy is above the vertical one, by up to 1.62 eV in electronic energy, which a method's own lowest structures and states couldn't give. These are single points on ωB97X-D3(BJ)'s, so at least one of the two values is poor there.", "In B2GP-PLYP-D3(BJ) the vertical affinity is above the adiabatic one, by up to 0.34 eV in electronic energy, which a method's own lowest structures and states couldn't give. These are single points on ωB97X-D3(BJ)'s, so at least one of the two values is poor there."]}, "run_times": ["ωB97X-D3(BJ) relaxations of a neutral species, with its vibrations, and its single points in four functionals and with spin–orbit coupling, and its ions at that structure, its Hartree–Fock orbitals and its dipole in small fields, in PySCF, 5 runs (1 to 5 atoms): 18 to 2,174 s each on 4 vCPUs (AMD EPYC).", "CCSD(T) in a quadruple-zeta basis, in PySCF, 18 runs (4 to 5 atoms): 93 to 1,892 s each on 16 vCPUs (AMD EPYC, Intel Xeon).", "search over the ions' shapes, conformers and spins, with the learned potential OrbMol-v2, 3 runs (4 to 5 atoms): 19 to 35 s each on 4 vCPUs (AMD EPYC).", "ωB97X-D3(BJ) relaxations of a cation, with its vibrations, and its single points in four functionals and with spin–orbit coupling, in PySCF, 5 runs (1 to 5 atoms): 7 to 2,007 s each on 4 vCPUs (AMD EPYC, Intel Xeon).", "ωB97X-D3(BJ) relaxations of an anion, with its vibrations, and its single points in four functionals and with spin–orbit coupling, in PySCF, 5 runs (1 to 5 atoms): 10 to 2,079 s each on 4 vCPUs (AMD EPYC, Intel Xeon).", "ωB97X-D3(BJ) relaxations of a cation, with a single point in ωB97M-V, in PySCF (5 atoms): 136 s on 4 vCPUs (AMD EPYC).", "search over shapes, conformers and spins, with the learned potential OrbMol-v2 (4 atoms): 13 s on 4 vCPUs (AMD EPYC).", "CCSD(T) in a quadruple-zeta basis, in PySCF, 6 runs (1 atoms): 5 to 16 s each on 4 vCPUs (AMD EPYC)."]}